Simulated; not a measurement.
{"formula": "Ba6Ge25", "space_group": "P4_132", "property": "sound speeds, the Debye temperature, and rough estimates of the thermal conductivity", "method": {"name": "Christoffel's equation for sound, starting from the crystal as relaxed in PBEsol", "program": "dft", "run_in": "PBEsol", "by_quantity": ["Debye temperature, longitudinal speed of sound, transverse speed of sound: PBEsol, from the elastic constants"], "in_general": "The elastic constants, from strained cells in the ground state's own method, give the speeds and the Debye temperature. Cahill's model gives the conductivity of a glass, and Slack's formula a rough one for the crystal, with no scattering calculated and the anharmonicity guessed from Poisson's ratio. In our test on 51 measured crystals, with r²SCAN's elastic constants, Slack's was typically off by a factor of 2.6, either way. The ground state's own program gives the stresses. Our own scripts fit the elastic constants to them, and apply the published formulas."}, "caution": "Some of these results are doubtful; see the notes after them.", "values": {"longitudinal_sound_speed_of_a_polycrystal_in_km/s": 3.71, "shear_sound_speed_of_a_polycrystal_in_km/s": 2.13, "Debye_mean_of_the_sound_speeds_in_km/s": 2.37, "highest_sound_speed_in_any_direction_in_km/s": 3.77, "lowest_sound_speed_in_any_direction_in_km/s": 2.09, "acoustic_impedance_of_a_polycrystal_in_MRayl": 21.4, "Debye_temperature_from_the_elastic_constants_in_K": 243, "least_lattice_thermal_conductivity_at_300_K_by_Cahill's_model_in_W/(m_K)": 0.5, "lattice_thermal_conductivity_at_300_K_by_Slack's_formula_in_W/(m_K)": null}, "structure": {"cell": {"a": 14.495}, "sites": [["Ba", "4a", 0.375, 0.375, 0.375], ["Ba", "8c", 0.0585, 0.0585, 0.0585], ["Ba", "12d", 0.125, 0.1898, 0.4398], ["Ge", "8c", 0.2207, 0.2207, 0.2207], ["Ge", "8c", 0.8255, 0.8255, 0.8255], ["Ge", "12d", 0.125, 0.8301, 0.0801], ["Ge", "24e", -0.0008, 0.2972, 0.0425], ["Ge", "24e", 0.011, 0.3761, 0.3159], ["Ge", "24e", 0.0848, 0.5838, 0.6496]], "relaxed_in": "PBEsol", "starting_structure": "a measured one from the Crystallography Open Database"}, "notes_on_the_results": {"notes": ["Sound, from the elastic constants by the DFT code's PBEsol: in a polycrystal 3.71 km/s lengthwise and 2.13 in shear, from a bulk modulus of 44.4 GPa, a shear modulus of 26.2 GPa and a density of 5.76 g/cm³. Its acoustic impedance is 21.4 MRayl.", "The three waves' speeds in km/s are 3.77, 2.09 and 2.09 along a. Over all directions they range from 2.09 to 3.77.", "Debye temperature: 243 K, from a mean speed of 2.37 km/s, which is over the single crystal's directions and weights the slowest waves most.", "Cahill's model gives 0.50 W/(m K) at 300 K for the conductivity that its lattice would have as a glass, which is roughly the least that it could have.", "In PBEsol it is a metal, whose electrons carry and scatter heat, so Slack's estimate is left out.", "A strain moves atoms by up to 0.11 Å, so a constant may depend on the strain's size."]}, "run_times": {"this_calculation": ["PBEsol relaxation in a fixed cell for the elastic constants, 4 runs (124 atoms, 5×5×5 k-mesh): from 5.7 h (13 steps) to 11 h (11 steps) on 32 vCPUs (AMD EPYC), summing to 32 h.", "PBEsol relaxation in a fixed cell for the elastic constants, 3 runs (124 atoms, 5×5×5 k-mesh): from 55 min (5 steps) to 2.0 h (6 steps) on 16 vCPUs, summing to 3.9 h.", "PBEsol single point for the elastic constants (124 atoms, 5×5×5 k-mesh): 14 min on 16 vCPUs (AMD EPYC).", "Together these used 1093 vCPU-hours."]}}